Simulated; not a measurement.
{"formula": "Pd6Sn2Ge", "space_group": "P-62m", "property": "relaxed structure and formation energy", "method": {"name": "r²SCAN", "program": "dft", "known_error": "On alloys and other crystals with few anions or none in our tests, it missed measured formation enthalpies by 0.05 eV per atom and volumes by 1.5% on average. Its competing phases and elements may have used any of our builds. Put on one zero, their energies agreed within 0.13 meV per atom in nine of ten, but about one magnetic run in fifty ended in another state."}, "notes": ["A learned potential took the relaxation's first steps, and DFT finished it. No distortion of lower symmetry was looked for, except any that an order of spins or orbitals brings, so the crystal may be unstable against one.", "The values with spin–orbit coupling rest on a further run, with no atom moved. All the others leave it out.", "The hull is built from a list of measured and predicted phases of these elements, in the same method. Most of those were relaxed by a learned potential and then loosely by DFT, which in a few left the potential's cell as it was.", "In our tests the cohesive energies of 22 transition metals missed by 0.4 eV per atom on average, and a compound carries its elements' errors in proportion.", "The states at the Fermi level are averaged over about 0.1 eV.", "A label such as Pd1 counts that element's sites, in the structure's order.", "The formation energy is relative to fcc Pd (ferromagnetic in r²SCAN, unlike the real metal; the moments lower that metal by about 10 meV per Pd atom), grey Sn and diamond Ge.", "Our list of phases has no other structure of this formula, so none was compared.", "r²SCAN puts grey tin, the reference for Sn, about 0.1 eV per atom too far below white tin, the metal (against the real difference in Mehl et al., arXiv:2010.07168). So a metal's formation energy can be about 0.1 eV too high for each Sn atom, as our fit to measured intermetallics also finds, with a wide scatter. That changes its energy above the hull only where elemental Sn is a competing phase."], "values": {"formation_energy_eV_per_atom": -0.547, "energy_above_hull_meV_per_atom": 0, "cohesive_energy_eV_per_atom": 4.44, "band_gap_eV": 0.0, "states_at_fermi_level_per_eV_per_atom": 0.2, "unenhanced_sommerfeld_coefficient_mJ_per_K2_per_mol_of_atoms": 0.47, "density_g_per_cm3": 10.66, "volume_Å3_per_atom": 16.41, "magnetic_order": "none", "formation_energy_with_spin_orbit_eV_per_atom": -0.541, "band_gap_with_spin_orbit_eV": 0.0, "states_at_fermi_level_with_spin_orbit_per_eV_per_atom": 0.2, "dimensions_of_bonding": 3, "is_polar": false, "nearest_neighbours_Å": {"Pd–Ge": 2.49, "Pd–Sn": 2.65}, "neighbours": {"Pd1": "2 Ge at 2.49 Å, 2 Sn at 2.65 Å and 8 Pd (4 at 2.94, 2 at 3.06 and 2 at 3.10 Å)", "Pd2": "1 Ge at 2.70 Å, 4 Sn at 2.79 Å and 6 Pd (4 at 2.94 and 2 at 3.06 Å)", "Sn": "9 Pd (3 at 2.65 and 6 at 2.79 Å)", "Ge": "9 Pd (6 at 2.49 and 3 at 2.70 Å) [tricapped trigonal prism]"}, "shortest_distances_of_other_pairs_Å": {"Sn–Sn": 3.47, "Ge–Ge": 3.47}, "lowest_mixture_of_other_formulas": [{"formula": "Pd4SnGe", "space_group": "Pnma", "share_of_atoms": 0.667, "formation_energy_eV_per_atom": -0.529, "structure_is_from": "Alexandria"}, {"formula": "Pd2Sn", "space_group": "Pnma", "share_of_atoms": 0.333, "formation_energy_eV_per_atom": -0.528, "structure_is_from": "the Materials Project"}], "energy_above_that_mixture_meV_per_atom": -18}, "structure": {"cell": {"a": 7.009, "c": 3.472}, "sites": [["Pd", "3f", 0.2553, 0, 0], ["Pd", "3g", 0.6155, 0, 0.5], ["Sn", "2c", "1/3", "2/3", 0], ["Ge", "1b", 0, 0, 0.5]], "relaxed_in": "r²SCAN", "before_relaxation": {"source": "a calculated one from the Open Quantum Materials Database", "space_group": "P-62m", "cell": {"a": 7.13, "c": 3.455}, "sites": [["Pd", "3f", 0.258, 0, 0], ["Pd", "3g", 0.6167, 0, 0.5], ["Sn", "2c", "1/3", "2/3", 0], ["Ge", "1b", 0, 0, 0.5]]}}, "notes_on_the_results": {"notes": ["The relaxed crystal is itself among the listed phases, one from OQMD.", "No lower state came from starting with parallel spins."]}, "run_times": {"relaxation_and_ground_state": ["The learned potential PET-MAD, first guess at the structure, which DFT may not use (9 atoms): 13 s on 4 vCPUs (AMD EPYC).", "r²SCAN single point, 5 runs (9 atoms): from 8 s (250 k-points, spin-polarised, light settings) to 21 s (686 k-points) on 4 vCPUs (AMD EPYC), summing to 75 s.", "r²SCAN relaxation (9 atoms, 297 k-points, 6 steps): 14 s on 4 vCPUs (AMD EPYC).", "r²SCAN single point with band energies (9 atoms, 396 k-points, bands at 158 k-points): 12 s on 16 vCPUs (AMD EPYC).", "r²SCAN single point with density of states (9 atoms, 144 k-points, 1,152-point k-mesh for the density of states): 11 s on 4 vCPUs (AMD EPYC).", "r²SCAN+SOC single point with density of states (9 atoms, 144 k-points, 1,152-point k-mesh for the density of states): 24 s on 16 vCPUs (AMD EPYC).", "Together these used 17 vCPU-minutes."]}}